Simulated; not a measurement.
{"formula": "Ba4NiOs2O12", "space_group": "R-3m", "property": "magnetic ground state among collinear orders", "method": {"name": "r²SCAN+U (U = 2.4 eV on Ni)", "program": "dft", "known_error": "On oxides and halides with a U in our tests, it told rightly whether a magnet has a net moment or is an antiferromagnet in 158 of 184, missed measured ordered moments by 0.3 μB on average, and gave an order to 10 of 11 that really have none. Its competing phases and elements may have used any of our builds. Put on one zero, their energies agreed within 0.13 meV per atom in nine of ten, but about one magnetic run in fifty ended in another state."}, "notes": ["The moments are spins alone, and a site's is that within a sphere whose radius is about 0.4 of its atom's shortest bond. That holds only a third to three quarters of a 4d or 5d ion's spin.", "A label such as O1 counts that element's sites, in the structure's order.", "The values with spin–orbit coupling rest on a further run, with no atom moved and the spins started along c. All the others leave it out.", "The polarisation is averaged over about 0.1 eV.", "The magnetic orders were compared without spin–orbit coupling, which is strong on Os, and can change which is lowest."], "caution": "Some of these results are doubtful; see the notes after them.", "values": {"magnetic_order": "ferromagnetic", "kind_of_order_is_decided_in_this_method": true, "net_moment_μB_per_formula_unit": 4.0, "magnetisation_T": 0.18, "site_moments_μB": {"Ni": 1.74, "Os": 0.43, "O1": 0.04, "O2": 0.06}, "spin_polarisation_at_fermi_level_percent": 100, "whole_band_gap_of_the_insulating_spin_eV": 1.84, "with_spin_orbit": {"sizes_of_spin_moments_μB": {"Ni": 1.74, "Os": 0.4}, "net_spin_moment_μB_per_formula_unit": 3.87}, "without_it_on_the_same_k_points": {"sizes_of_spin_moments_μB": {"Ni": 1.74, "Os": 0.43}, "net_spin_moment_μB_per_formula_unit": 4.0}, "list_of_orders": [{"order": "parallel spins", "energy_meV_per_magnetic_atom": 0}, {"order": "spins opposed in half of the Ni–Os pairs at 4.05 Å, none of the Os–Os pairs at 4.49 Å and all at 5.75 Å", "energy_meV_per_magnetic_atom": 6.0}, {"order": "Ni opposed to Os (spins opposed in all of the Ni–Os pairs at 4.05 Å, none of the Os–Os pairs at 4.49 Å and none at 5.75 Å)", "energy_meV_per_magnetic_atom": 11.7}]}, "structure": {"cell": {"a": 5.694, "c": 27.623}, "sites": [["Ba", "6c", 0, 0, 0.1304], ["Ba", "6c", 0, 0, 0.2916], ["Ni", "3a", 0, 0, 0], ["Os", "6c", 0, 0, 0.4187], ["O", "18h", 0.1565, 0.8435, 0.4547], ["O", "18h", 0.1591, 0.8409, 0.623]], "relaxed_in": "r²SCAN+U (U = 2.4 eV on Ni)", "starting_structure": "a guess, made by putting other elements into another crystal's structure, and relaxing or resizing it with learned potentials"}, "ground_state": {"method": "r²SCAN+U", "program": "dft", "energy_above_hull_meV_per_atom": 0}, "notes_on_the_results": {"notes": ["By their coarse meshes of k-points, the list's energies can be several meV off.", "The pairs that O bridges at over 140° are Ni–O–Os at 4.05 Å (179°).", "This is the lowest state found from 17 collinear starts. The list's distances and energies, per Ni or Os atom, are from rougher runs with fewer k-points, on the structure relaxed from parallel spins. With the full k-points, and relaxed only where that promised a gain, the best other state lies 6.4 meV per Ni or Os atom higher. The list leaves out further states, from +18.1 up.", "The Os ions lie on a symmetry axis and, by a rough count from the net moment, may have their d level partly filled. Uniform strains that split it led to no clearly lower state, but no run started from a Jahn–Teller distortion that alternates from ion to ion. So r²SCAN+U could have missed a gap that needs such a distortion, or an order of the orbitals or charges.", "The electrons with a U may settle in several states, and this is the lowest that a search found in this cell.", "It is a half-metal, with its gap in the minority spin.", "The crystal comes out as a metal with its U, which suits insulators: a U favours moments, and an order of charges or orbitals that would open a gap can be missed."]}}